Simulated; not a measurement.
{"formula": "Zr2InC", "space_group": "P6_3/mmc", "property": "the elastic constants, and the bulk, shear and Young's moduli", "method": {"name": "small strains, starting from the crystal as relaxed in PBEsol", "program": "our DFT code", "run_in": "PBEsol", "as_run": ["Our DFT code strained the relaxed crystal, in PBEsol."], "in_general": "The cell is strained slightly along each independent direction, its atoms are relaxed, and the elastic constants are read from the stresses, in the ground state's own method and magnetic order. The moduli are Hill's means for a dense polycrystal at 0 K. They say how a perfect crystal gives at first, and nothing of when it yields or breaks. Our DFT code, VASP or ABINIT gives the forces and stresses, and our own scripts fit the constants to them. Outside our DFT code they also relax the atoms, and they correct VASP's stress for its cutoff."}, "notes": ["Our DFT code strained the relaxed crystal, in PBEsol."], "values": {"bulk_modulus_in_GPa": 129, "shear_modulus_in_GPa": 89, "Young's_modulus_in_GPa": 216}, "structure": {"cell": {"a": 3.33, "c": 14.926}, "sites": [["Zr", "4f", "1/3", "2/3", 0.5824], ["In", "2c", "1/3", "2/3", 0.25], ["C", "2a", 0, 0, 0]], "relaxed_in": "PBEsol", "starting_structure": "a calculated one from the Materials Project"}, "notes_on_the_results": {"notes": ["Elastic constants in GPa (atoms relaxed under strains of about 2%, x along a and y in the plane of a and b): C₁₁ = 267, C₁₂ = 68.1, C₁₃ = 65.3, C₃₃ = 232, C₄₄ = 78.6.", "A polycrystal, by Hill's mean: bulk modulus 129 GPa, shear modulus 88.6 GPa, Young's modulus 216 GPa, Poisson's ratio 0.22."]}, "run_times": {"this_calculation": ["Our DFT code, PBEsol relaxation in a fixed cell for the elastic constants, 4 runs (8 atoms, 2,000 k-points): from 8 s (3 steps) to 56 s (4 steps) on 16 vCPUs (AMD EPYC), summing to 99 s."]}}